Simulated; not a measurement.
{"material": "amorphous Zr₆₃Si₂₉Y₈ oxide", "nominal_atomic_percent": {"O": 66.22, "Si": 9.8, "Y": 2.7, "Zr": 21.28}, "how_its_cells_were_made": "The learned potential PET-MAD-S 1.6 cooled 6 melts of about 99 atoms (starting temperature 3700 to 4300 K) at 81 to 94 K/ps, with its pressure corrected to DFT's, to 45% of their starting temperature, and then to 300 K in a few ps. VASP, in r²SCAN+rVV10 without spin, then relaxed each glass's atoms and volume at 0 K. Springs kept the hot anions from pairing. So fast a quench leaves more disorder than a real glass has, and the composition may really crystallise or unmix.", "cell": "Number 5 of 6. One cell's values scatter about the glass's.", "atoms_in_the_cell": {"O": 66, "Si": 9, "Y": 4, "Zr": 21}, "structure": {"method": "A learned potential's quench, last relaxed in r²SCAN+rVV10 by our DFT code.", "cubic_cell_side_angstrom": 10.889, "positions_angstrom": {"O": [[8.34, 7.2, 7.39], [9.87, 5.34, 2.09], [5.66, 7.75, 1.76], [4.28, 1.54, 7.31], [3.49, 6.96, 8.04], [0.19, 1.45, 3.62], [10.87, 6.27, 7.18], [9.22, 9.63, 7.47], [4.54, 8.99, 4.23], [9.28, 9.2, 2.67], [6.45, 8.4, 5.83], [9.22, 3.14, 0.99], [9.46, 0.44, 1.1], [3.94, 2.1, 2.26], [7.34, 1.77, 10.87], [10.71, 9.45, 9.98], [2.71, 8.24, 2.5], [4.97, 10.46, 1.73], [2.54, 9.65, 10.18], [2.46, 2.22, 9.9], [9.96, 1.61, 9.78], [7.39, 6.24, 3.64], [8.26, 8.61, 9.65], [6.82, 5.37, 0.2], [8.39, 3.18, 4.13], [1.35, 7.25, 9.68], [9.56, 6.35, 9.53], [5.88, 3.04, 5.0], [9.45, 1.85, 6.25], [1.41, 0.5, 8.08], [10.62, 7.84, 1.12], [6.01, 7.82, 8.74], [5.84, 5.63, 6.2], [8.64, 4.47, 6.52], [4.97, 2.75, 10.86], [2.41, 10.67, 3.65], [6.37, 3.77, 2.48], [0.28, 4.69, 10.22], [0.73, 3.52, 7.57], [10.58, 3.96, 4.96], [4.38, 6.24, 3.84], [3.93, 9.76, 7.23], [0.99, 10.21, 1.46], [0.86, 8.74, 7.36], [0.01, 9.62, 4.92], [2.83, 5.03, 9.84], [2.4, 8.46, 5.14], [6.55, 2.84, 7.98], [5.66, 0.04, 5.56], [3.87, 4.92, 1.75], [1.88, 4.05, 3.57], [8.52, 4.06, 9.47], [2.21, 6.04, 5.33], [3.29, 3.99, 6.97], [9.42, 7.23, 4.96], [2.15, 2.18, 5.47], [5.18, 4.88, 8.79], [7.07, 9.51, 0.71], [8.29, 7.18, 1.02], [6.23, 10.72, 8.08], [0.6, 6.93, 3.54], [1.47, 2.45, 1.53], [4.51, 6.89, 10.53], [1.73, 6.17, 1.05], [6.81, 1.37, 3.06], [6.83, 9.55, 3.42]], "Si": [[5.01, 0.12, 7.09], [2.97, 9.18, 3.82], [1.46, 5.77, 10.39], [8.99, 1.75, 0.17], [9.23, 3.26, 5.56], [6.84, 2.84, 3.73], [5.96, 9.55, 4.77], [4.1, 6.0, 9.25], [6.08, 9.31, 1.98]], "Y": [[10.64, 0.09, 6.67], [4.24, 7.14, 5.87], [0.89, 0.61, 10.43], [10.56, 3.41, 2.7]], "Zr": [[7.28, 9.02, 7.85], [7.75, 6.31, 5.76], [10.07, 4.71, 8.26], [1.59, 4.17, 5.73], [0.53, 7.54, 5.5], [2.3, 1.82, 3.49], [2.56, 8.86, 8.4], [1.57, 8.41, 0.7], [9.0, 5.28, 0.27], [10.78, 10.46, 3.11], [10.1, 8.02, 8.52], [3.15, 3.31, 0.68], [5.75, 5.72, 2.43], [5.3, 3.73, 6.79], [2.49, 5.98, 3.05], [6.57, 3.55, 9.77], [9.43, 7.13, 2.9], [6.53, 7.5, 10.63], [9.2, 9.24, 0.53], [2.42, 2.22, 7.93], [5.72, 1.42, 1.42]]}}, "density": {"method": "The volume that VASP's r²SCAN+rVV10 gave after the learned potential's quench.", "known_error": "It was 4% from the measured density (root mean square) in 45 oxide glasses and dense films.", "g_per_cm3": 4.6}, "thermal_conductivity": {"method": "Calculated by the harmonic theory of Allen and Feldman, in r²SCAN+rVV10 without spin, by our plane-wave PAW DFT code. That relaxed the cell's atoms again at its volume, to 0.003 eV/Å, and found its force constants by perturbation theory, at 500 eV and Γ. They were interpolated to 4×4×4 wavevectors, with the long-ranged forces of the Born charges. A mode's diffusivity sums its couplings to the others by the heat flux, and we gave that sum's delta function a Gaussian's standard deviation of 1.2 meV, which is four spacings of the lower half of the modes. The modes have Bose–Einstein statistics, and the structure is frozen at every temperature. Anharmonicity, the long free paths of sound waves, any electrons' heat and a film's interfaces are left out.", "known_error": "It usually reads low, and it failed its check on films. For about 55 bulk oxide glasses at room temperature, it gave a median 0.8 of the measured value, and 0.65 to 1.1 for eight in ten. About a quarter of those were measured as diffusivities, which we multiplied by our own heat capacities. For 19 oxide and nitride films the median was 0.8 too, but that range was 0.5 to 1.6, and it predicted the changes between one laboratory's films no better than assuming none. In–Zn and In–Ga–Zn oxides read 0.45 to 0.75, and no oxide of Hf or Zr could be checked. Other temperatures are nearly unchecked, and the cold values can be much lower still, as Si₃N₄'s was at 100 K.", "at_300_k_w_per_m_k": 0.873, "along_x_y_and_z_at_300_k_w_per_m_k": [0.908, 0.776, 0.934], "by_temperature_w_per_m_k": {"100 K": 0.43, "150 K": 0.602, "200 K": 0.725, "250 K": 0.811, "300 K": 0.873, "400 K": 0.951, "500 K": 0.995, "600 K": 1.02}}, "dielectric_response": {"method": "Perturbation theory in r²SCAN+rVV10 by our DFT code, on a shifted 2×2×2 mesh, with the ions' part from the harmonic modes at Γ. One soft mode can dominate that part in a cell.", "known_error": "These weren't themselves checked against measurements. In 356 oxide cells both constants were a median 2% above those of a method in VASP, whose static constant erred by about 25% against measured oxides. That one was 1.6 to 1.8 times too high for five of nine films with much La or Zr, and only 0.4 to 0.6 of the four highest measured constants, those of Nb₂O₅, SrTa₂O₆, LaLuO₃ and a bismuth borate.", "electronic_dielectric_constant": 3.87, "static_dielectric_constant": 17.1, "mean_born_charges_e": {"O": -2.28, "Si": 3.52, "Y": 3.95, "Zr": 4.91}}, "run_times": ["r²SCAN+rVV10 relaxation, perturbation theory with a field and Allen–Feldman sums in our DFT code (100 atoms): 474 s on 16 vCPUs (AMD EPYC)."]}